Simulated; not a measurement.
{"formula": "W2Ni8Pt", "space_group": "C2/m", "property": "magnetic ground state among collinear orders", "method": {"name": "r²SCAN", "program": "dft", "known_error": "On metals of V to Ni other than oxides and halides in our tests, it told rightly whether a magnet has a net moment or is an antiferromagnet in 82 of 96, made strong magnets' net moments 14% too large on average, and gave moments to 13 of 22 that have no magnetic order. Its competing phases and elements may have used any of our builds. Put on one zero, their energies agreed within 0.13 meV per atom in nine of ten, but about one magnetic run in fifty ended in another state."}, "notes": ["The moments are spins alone, and a site's is that within a sphere whose radius is about 0.4 of its atom's shortest bond.", "A label such as Ni1 counts that element's sites, in the structure's order.", "The values with spin–orbit coupling rest on a further run, with no atom moved and the spins started along c. All the others leave it out.", "Plain r²SCAN's moments in the antiferromagnetic metals that we tested were about right where the measured ones are large, but 1 to 2 μB too high where those are about 2 μB or less. Plain r²SCAN also gives moments, small or large, to many metals that have no magnetic order."], "caution": "Some of these results are doubtful; see the notes after them.", "values": {"magnetic_order": "antiferromagnetic", "kind_of_order_is_decided_in_this_method": false, "net_moment_μB_per_formula_unit": 0.0, "site_moments_μB": {"Ni1": [0.19, -0.19], "Ni2": [0.1, -0.1], "Ni3": [0.04, -0.04], "Ni4": [0.27, -0.27]}, "with_spin_orbit": {"sizes_of_spin_moments_μB": {"Ni": {"from": 0.03, "to": 0.22}}}, "without_it_on_the_same_k_points": {"sizes_of_spin_moments_μB": {"Ni": {"from": 0.04, "to": 0.24}}}, "list_of_orders": [{"order": "the ground state's order (spins opposed in all of the Ni4–Ni4 pairs at 3.58 Å and none of the Ni1–Ni1 pairs at 4.48 Å)", "energy_meV_per_magnetic_atom": -0.7}, {"order": "no moments", "energy_meV_per_magnetic_atom": 0}]}, "structure": {"cell": {"a": 13.091, "b": 3.64, "c": 5.609, "beta": 103.79}, "sites": [["W", "4i", 0.3579, 0, 0.8039], ["Ni", "4i", 0.0905, 0, 0.4603], ["Ni", "4i", 0.1839, 0, 0.9081], ["Ni", "4i", 0.2706, 0, 0.3642], ["Ni", "4i", 0.4515, 0, 0.273], ["Pt", "2a", 0, 0, 0]], "relaxed_in": "r²SCAN", "starting_structure": "a calculated one from the Alexandria database"}, "ground_state": {"method": "r²SCAN", "program": "dft", "energy_above_hull_meV_per_atom": 52}, "notes_on_the_results": {"notes": ["By their coarse meshes of k-points, the list's energies can be several meV off.", "The magnetic order is undecided, since the lowest states are too close to rank with confidence. The values are for one of them. Spins are parallel out to 2.61 Å, and opposed in all of the Ni4–Ni4 pairs at 3.58 Å and in none of the Ni1–Ni1 pairs at 3.64 Å. The spins form (001) layers 1.2 to 3.0 Å apart, three up and three down. Only some starts reach its moments, and DFT often gives such a metal moments that the real one lacks, so this one's may not be real.", "This is the lowest state found from 28 collinear starts. The list's distances and energies, per magnetic atom, are from rougher runs with fewer k-points, on the structure relaxed from parallel spins. With the full k-points, and relaxed only where that promised a gain, this state lies 0.6 meV per magnetic atom below the state without moments. Relaxing this order promised next to no gain, so its structure is the one to which the parallel start relaxed. The atoms that count as magnetic here are half of the Ni."]}}